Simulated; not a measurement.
{"formula": "FeTiO3", "space_group": "Cmcm", "property": "Bader charges", "method": {"name": "r²SCAN+U (U = 2.5 eV on Fe and 1.4 eV on Ti), with Bader's analysis of the density", "program": "our DFT code", "known_error": "In our tests on over 100 crystals, our DFT code's and VASP's mean charges of an element differed by 0.01 e in the median, and by about 0.3 e at most, in perchlorates, where our DFT code's match a calculation with all the electrons."}, "notes": ["Sites are numbered by element in the order of the structure's list, and are given only where an element's atoms differ by 0.05 e or more.", "A Bader charge is not an oxidation state: in a salt it's usually smaller, and in an alloy it also counts how the atoms share the space.", "Our own script averages the atoms' charges, and gives any maximum of the density on a bond between two like atoms of a non-metal or metalloid to those atoms.", "The remaining notes are on the crystal's structure and ground state.", "In our tests on oxides, the gap in r²SCAN with a U missed measured ones by 0.5 eV on average, and was about as often too wide as too narrow.", "r²SCAN+U can choose the wrong magnetic order, or give one to a crystal that really has none."], "caution": "The crystal's structure or ground state is in some doubt; see the notes after the results.", "structure": {"cell": {"a": 5.336, "b": 10.399, "c": 5.336}, "sites": [["Fe", "4c", 0, 0.0873, 0.25], ["Ti", "4c", 0, 0.4349, 0.25], ["O", "4c", 0, 0.2695, 0.25], ["O", "8e", 0.2626, 0, 0]], "relaxed_in": "r²SCAN+U (U = 2.5 eV on Fe and 1.4 eV on Ti)", "starting_structure": "a calculated one from the Alexandria database"}, "values": {"mean_charges_e": {"Fe": 1.49, "Ti": 2.31, "O": -1.27}, "charges_of_unlike_sites_e": {"O1": -1.17, "O2": -1.32}, "mean_basin_volumes_Å3": {"Fe": 11.9, "Ti": 7.8, "O": 17.1}}, "ground_state": {"method": "r²SCAN+U", "program": "our DFT code", "energy_above_hull_meV_per_atom": 76, "magnetic_order": "antiferromagnetic"}, "notes_on_the_results": {"notes": ["The basins leave out 4% of the cell, where the density is under 0.001 electrons per bohr³.", "The remaining notes are on the crystal's structure and ground state.", "The crystal lies 76 meV per atom above another structure of this formula, one from the Materials Project in space group P-1."]}, "run_times": {"this_property": ["Our DFT code, r²SCAN+U single point with Bader charges (20 atoms, 150 k-points, spin-polarised): 28 s on 16 vCPUs (Intel Xeon)."]}}